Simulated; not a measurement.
{"formula": "PuZrN2Te", "space_group": "P2_1/m", "property": "magnetic ground state among collinear orders", "method": {"name": "r²SCAN", "program": "dft", "known_error": "On compounds of Ce, Yb and the actinides in our tests, it told rightly whether a magnet has a net moment or is an antiferromagnet in 29 of 41, and gave moments to 30 of 43 that have no magnetic order."}, "notes": ["The moments are spins alone, and a site's is that within a sphere whose radius is about 0.4 of its atom's shortest bond.", "A label such as N1 counts that element's sites, in the structure's order.", "The values with spin–orbit coupling rest on a further run, with no atom moved and the spins started along c. All the others leave it out. A small change in an actinide's spin doesn't show that the coupling matters little.", "The polarisation is averaged over about 0.1 eV.", "A partly filled 5f shell has several states in r²SCAN, and a calculation can end in one that is up to 0.1 eV per atom above the lowest, with another gap and another ranking of the magnetic orders. In our tests, r²SCAN's volumes for metals with moments on plutonium ran from 6% too small to 10% too large.", "The moments on plutonium are the spins alone, without the orbital moment, which opposes the spin and is usually as large or larger. The real moments on plutonium, and their order, may be quite different, and in many such metals they vanish.", "r²SCAN can give a metal moments that are too large, or that the real one lacks, and can choose the wrong order."], "caution": "Some of these results are doubtful; see the notes after them.", "structure": {"cell": {"a": 6.728, "b": 4.02, "c": 7.614, "beta": 108.07}, "sites": [["Pu", "2e", 0.1747, 0.25, 0.425], ["Zr", "2e", 0.1388, 0.25, 0.9104], ["N", "2e", 0.9755, 0.25, 0.6203], ["N", "2e", 0.9918, 0.25, 0.118], ["Te", "2e", 0.5448, 0.25, 0.2364]], "relaxed_in": "r²SCAN", "starting_structure": "a calculated one from the Alexandria database"}, "values": {"magnetic_order": "ferromagnetic", "kind_of_order_is_decided_in_this_method": true, "net_moment_μB_per_formula_unit": 4.0, "magnetisation_T": 0.48, "site_moments_μB": {"Pu": 3.67, "N1": -0.16, "N2": -0.06, "Te": -0.08}, "spin_polarisation_at_fermi_level_percent": 99, "whole_band_gap_of_the_insulating_spin_eV": 1.28, "with_spin_orbit": {"sizes_of_spin_moments_μB": {"Pu": 3.47, "N": 0.09}, "net_spin_moment_μB_per_formula_unit": 3.85}, "without_it_on_the_same_k_points": {"sizes_of_spin_moments_μB": {"Pu": 3.67, "N": 0.11}, "net_spin_moment_μB_per_formula_unit": 4.0}, "list_of_orders": [{"order": "parallel spins", "energy_meV_per_magnetic_atom": 0}, {"order": "spins opposed in 1/4 of the Pu–Pu pairs at 3.54 Å, 1/4 at 4.63 Å and 1/4 at 6.48 Å", "energy_meV_per_magnetic_atom": 1.7}, {"order": "spins opposed in none of the Pu–Pu pairs at 3.54 Å, none at 4.63 Å and all at 6.48 Å", "energy_meV_per_magnetic_atom": 7.0}, {"order": "spins opposed in none of the Pu–Pu pairs at 3.54 Å, all at 4.63 Å and none at 6.48 Å", "energy_meV_per_magnetic_atom": 13.4}, {"order": "spins opposed in all of the Pu–Pu pairs at 3.54 Å, none at 4.63 Å and none at 6.48 Å", "energy_meV_per_magnetic_atom": 58}]}, "ground_state": {"method": "r²SCAN", "program": "dft", "energy_above_hull_meV_per_atom": 14}, "notes_on_the_results": {"notes": ["By their coarse meshes of k-points, the list's energies can be several meV off.", "This is the lowest state found from 11 collinear starts. The list's distances and energies, per Pu, are from rougher runs with fewer k-points, on the structure relaxed from parallel spins. The list leaves out further states, from +14.4 up.", "It is a half-metal, with its gap in the minority spin. DFT can miss strong correlation in the 5f bands of plutonium, so the real states at the Fermi level may be quite different.", "The ground state's bands, in r²SCAN, touch or overlap only slightly, and that functional can close a real gap.", "Spin–orbit coupling takes the ground state's density of states at the Fermi level from 0.10 to 0.14 per eV per atom."]}}